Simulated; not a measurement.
{"formula": "LaY4Bi5", "space_group": "Immm", "property": "plasma frequency and Fermi velocity", "method": {"name": "r²SCAN+rVV10", "program": "The DFT code and BoltzTraP2 26.3.1", "known_error": "In our tests on 28 metals, its plasma frequencies missed the measured ones by 13% in the median and were mostly too high, most of all in the magnets Fe and FeSn, at 1.7 and 2.6 times the measured."}, "notes": ["BoltzTraP2 interpolated the bands from 792 irreducible k-points. The sums over the Fermi surface are at 300 K, without spin–orbit coupling. The plasma frequency is Drude's, unscreened. All electrons are taken to have one mean free path λ, which isn't calculated. Correlations that make electrons heavier are left out."], "values": {"plasma_frequency_eV": 1.92, "rms_fermi_velocity_1e5_m_per_s": 6.41, "resistivity_times_mean_free_path_1e-16_ohm_m2": 86.8, "lowest_plasma_frequency_eV": 1.92, "highest_plasma_frequency_eV": 1.93, "resistivity_times_mean_free_path_along_best_axis_1e-16_ohm_m2": 86.7, "resistivity_times_mean_free_path_along_worst_axis_1e-16_ohm_m2": 87.1}, "structure": {"cell": {"a": 4.496, "b": 6.37, "c": 22.485}, "sites": [["La", "2a", 0, 0, 0], ["Y", "4i", 0, 0, 0.2026], ["Y", "4i", 0, 0, 0.3994], ["Bi", "2d", 0.5, 0, 0.5], ["Bi", "4j", 0.5, 0, 0.105], ["Bi", "4j", 0.5, 0, 0.3008]], "relaxed_in": "r²SCAN+rVV10", "starting_structure": "a calculated one from the Alexandria database"}, "ground_state": {"method": "r²SCAN+rVV10", "program": "dft", "energy_above_hull_meV_per_atom": 12, "magnetic_order": "none"}, "notes_on_the_results": {"notes": ["The plasma frequency is 1.93 eV along b, 1.92 along a and 1.92 along c, with a root mean square of 1.92. On their own k-mesh, these sums have 0.11 states per eV and atom at the Fermi level.", "The resistivity times λ is 86.7 × 10⁻¹⁶ Ω m² along a, 86.7 along b and 87.1 along c, with a harmonic mean of 86.8.", "The remaining notes are on the crystal's structure and ground state.", "Spin–orbit coupling takes the ground state's density of states at the Fermi level from 0.11 to 0.16 per eV per atom."]}, "run_times": {"this_property": ["r²SCAN+rVV10 single point with band energies, 7 runs (10 atoms, 200 k-points): from 12 s (bands at 59 k-points) to 38 s (bands at 792 k-points) on 16 vCPUs (AMD EPYC), summing to 2.6 min.", "BoltzTraP2, band interpolation and Boltzmann transport, 4 runs (10 atoms, 5 bands): from 4 s (59 irreducible k-points) to 8 s (792 irreducible k-points) on 4 vCPUs (AMD EPYC), summing to 21 s.", "Together these used 42 vCPU-minutes."]}}